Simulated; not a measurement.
{"formula": "Zn4In2Ga5", "space_group": "C2/m", "property": "relaxed structure and formation energy", "method": {"name": "r²SCAN", "program": "dft", "known_error": "On alloys and other crystals with few anions or none in our tests, it missed measured formation enthalpies by 0.05 eV per atom and volumes by 1.5% on average. Its competing phases and elements may have used any of our builds. Put on one zero, their energies agreed within 0.13 meV per atom in nine of ten, but about one magnetic run in fifty ended in another state."}, "notes": ["DFT took every step of the relaxation. No distortion of lower symmetry was looked for, except any that an order of spins or orbitals brings, so the crystal may be unstable against one.", "The hull is built from a list of measured and predicted phases of these elements, in the same method. Most of those were relaxed by a learned potential and then loosely by DFT, which in a few left the potential's cell as it was.", "The states at the Fermi level are averaged over about 0.1 eV.", "A label such as Ga1 counts that element's sites, in the structure's order.", "The formation energy is relative to hcp Zn, tetragonal In and α-Ga.", "Our list of phases has no other structure of this formula, so none was compared."], "caution": "Some of these results are doubtful; see the notes after them.", "values": {"formation_energy_eV_per_atom": 0.059, "energy_above_hull_meV_per_atom": 62, "cohesive_energy_eV_per_atom": 2.2, "band_gap_eV": 0.0, "states_at_fermi_level_per_eV_per_atom": 0.35, "unenhanced_sommerfeld_coefficient_mJ_per_K2_per_mol_of_atoms": 0.82, "density_g_per_cm3": 6.68, "volume_Å3_per_atom": 18.97, "magnetic_order": "none", "dimensions_of_bonding": 3, "is_polar": false, "nearest_neighbours_Å": {"Zn–Ga": 2.56, "In–Ga": 2.85}, "neighbours": {"Zn": "5 Ga at 2.56 to 2.80 Å, 2 Zn at 2.56 and 2.59 Å and 2 In at 2.91 and 3.13 Å", "In": "5 Ga (1 at 2.85, 2 at 3.03 and 2 at 3.07 Å), 4 Zn (2 at 2.91 and 2 at 3.13 Å) and 1 In at 2.93 Å", "Ga1": "4 Zn at 2.59 Å and 2 In at 2.85 Å", "Ga2": "4 Zn at 2.56 to 2.80 Å, 2 Ga at 2.65 and 2.78 Å and 2 In at 3.03 and 3.07 Å"}, "lowest_mixture_of_other_formulas": [{"formula": "Ga", "share_of_atoms": 0.455}, {"formula": "ZnIn2", "space_group": "Fm-3m", "share_of_atoms": 0.273, "formation_energy_eV_per_atom": -0.011, "structure_is_from": "Alexandria"}, {"formula": "Zn", "share_of_atoms": 0.273}], "energy_above_that_mixture_meV_per_atom": 62}, "structure": {"cell": {"a": 8.956, "b": 10.105, "c": 6.23, "beta": 132.27}, "sites": [["Zn", "8j", 0.1894, 0.2217, 0.1314], ["In", "4i", 0.2012, 0, 0.7912], ["Ga", "2a", 0, 0, 0], ["Ga", "8j", 0.0644, 0.369, 0.3495]], "relaxed_in": "r²SCAN", "before_relaxation": {"source": "a calculated one from the Alexandria database", "space_group": "C2/m", "cell": {"a": 10.244, "b": 8.838, "c": 5.448, "beta": 119.72}, "sites": [["Zn", "8j", 0.2355, 0.1842, 0.2293], ["In", "4i", 0.1742, 0, 0.6645], ["Ga", "2a", 0, 0, 0], ["Ga", "8j", 0.0053, 0.3445, 0.2516]]}}, "notes_on_the_results": {"notes": ["The crystal's relaxation moved far from the starting structure.", "Started from a learned potential's guess instead, DFT relaxes the crystal into another form, which isn't clearly lower.", "No lower state came from starting with parallel spins."]}, "run_times": {"relaxation_and_ground_state": ["The learned potential PET-MAD, first guess at the structure, which DFT may not use (11 atoms): 20 s on 4 vCPUs (Intel Xeon).", "r²SCAN single point, 6 runs (11 atoms): from 11 s (192 k-points, light settings) to 41 s (192 k-points, spin-polarised, light settings) on 4 vCPUs (Intel Xeon), summing to 1.9 min.", "r²SCAN single point, 4 runs (11 atoms): from 8 s (175 k-points, spin-polarised, light settings) to 15 s (432 k-points) on 16 vCPUs (Intel Xeon), summing to 44 s.", "r²SCAN relaxation, 6 runs (11 atoms): from 6 s (72 k-points, 7 steps) to 34 s (75 k-points, 23 steps) on 16 vCPUs, summing to 2.2 min.", "r²SCAN single point with band energies (11 atoms, 224 k-points, bands at 294 k-points): 9 s on 16 vCPUs (AMD EPYC).", "Together these used 58 vCPU-minutes."]}}